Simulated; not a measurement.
{"material": "amorphous SiO₂/largely crystalline HfO₂ with an oxide layer of 75% In and 25% V", "family": "dipole layers between amorphous silica and largely crystalline hafnia", "design": {"dopant": "In", "codopant": "V", "share": 25}, "added_cations_1e14_per_cm2": {"In": 5.44, "V": 1.81}, "method": "Learned potentials made this structure. NEP89 quenched the two films, and PET-MAD relaxed them, and then, with every mass set to 25 u, melted the middle of the stack at 5000 K, held it at 3200 K for 4.5 ps, cooled it to 1400 K in 9 ps and then to 100 K, and relaxed it. r²SCAN at 500 eV (PAW, Γ point, dipole correction) then relaxed it for up to 12 steps, towards 0.12 eV/Å. Atoms tagged 0 stayed where the potentials put them, and those tagged 2 moved as one body. The undoped stacks' and crystalline oxides' values were calculated beforehand in the DFT code, with the same PAW files. A threshold shift is the vacuum step of a blank, which is the same stack with a layer of HfO₂, less this stack's.", "check_against_measurements": "This method missed its check: for six elements, differences between mean shifts were 0.32 V off, where 0.25 was allowed and predicting no change gives 0.44. That supports a large change's direction, and not its size. The other quantities are unchecked. No measured shift was compared for In. No measured shift was compared for V.", "limits": "There is no silicon channel, gate metal or fixed charge, and the layer was put at the interface by hand. The potentials have no explicit long-range electrostatics. PET-MAD's energies favour large dipoles more than r²SCAN's do, so it probably exaggerates differences between layers. The slab's free faces can set its gap. The melt's height is fixed by an assumed volume for each oxide, which the added thickness mostly repeats.", "note": "This is one small glass. Its step scatters from glass to glass by 0.6 to 1.2 V, depending on the layer, so only the mean of many is a prediction. A state's shares are as the DFT code divides it among the atoms, and another division would give other shares.", "zero_of_the_shifts": "The blank only adds HfO₂ to HfO₂, which should shift nothing, yet its vacuum step lies 0.26 ± 0.05 V from that of the stack with no layer, for an unknown cause. So the zero of these shifts is unsure by about that much, and those from the blank were mostly more negative than the measured ones. This layer's mean shift is negative from the blank and positive from the stack with no layer, so the calculation doesn't show which way it moves a threshold.", "threshold_shift_of_all_cells_V": {"mean": -0.093, "standard_error": 0.066, "cells": 123, "mean_from_the_stack_with_no_layer": 0.174}, "r2SCAN": {"vacuum_step_hafnia_less_silica_eV": -2.033, "slab_gap_eV": 1.652, "highest_filled_state_shares": {"O": 0.95, "Si": 0.03, "Hf": 0.0, "In": 0.01, "V": 0.0}, "lowest_empty_state_shares": {"O": 0.21, "Si": 0.0, "Hf": 0.03, "In": 0.0, "V": 0.76}, "threshold_shift_V": 1.067, "largest_force_left_eV_per_angstrom": 0.093, "dopants": {"In": {"effective_coordination_number": 4.55, "oxygen_bond_angstrom": 2.109, "share_of_its_oxygens_on_Si": 0.5, "share_of_its_oxygens_on_Hf": 0.5}, "V": {"effective_coordination_number": 3.67, "oxygen_bond_angstrom": 1.745, "share_of_its_oxygens_on_Si": 0.0, "share_of_its_oxygens_on_Hf": 0.88}}, "Si_O_Si_bridges": 40, "oxygens_on_one_Si": 16, "O_O_bonds": 0}, "HSE06_on_that_structure": {"vacuum_step_hafnia_less_silica_eV": -2.135, "slab_gap_eV": 3.023}, "structure_from_the_learned_potentials": {"cell_angstrom": [10.5, 10.5, 29.0], "elements": "O Si Si Si O O O Si O O O O O O O Si O O Si Si O O Si O O Si O O Si O Si O Si O Si O O O Si O O O O O Si Si O O O Si O O O O Si O O Si O O O O O Si O Si O Si Si Si O O O O Hf O O O Hf Hf O Hf O Hf Hf O O Hf O O O O Hf O O O O Hf Hf O O O Hf O O Hf O O O O Hf O Hf Hf O O Hf Hf Hf O O O O O O O O O Hf O O Hf Hf Hf Hf O O O O Hf O O O O O O O O O O In O In In V O V O O In In O O O In O", "tags": "0001010110010101001110110111000101111000000100001001010101111010110001011212121111122222121211121222222211212221121212112122121111212212112221111111111111111111111111", "positions_angstrom": [[7.743, 0.365, 5.439], [9.655, 6.299, 8.058], [7.18, 1.645, 6.314], [8.556, 7.047, 10.907], [1.966, 5.513, 5.641], [2.813, 3.973, 9.573], [10.245, 7.582, 7.273], [2.148, 9.148, 10.215], [1.432, 10.497, 10.732], [6.762, 8.245, 5.244], [7.498, 1.3, 7.892], [9.584, 1.012, 10.512], [8.402, 5.485, 7.407], [5.995, 9.194, 12.06], [0.429, 5.288, 7.979], [4.974, 5.381, 15.602], [3.124, 0.401, 6.665], [3.268, 7.054, 7.403], [0.29, 7.077, 14.635], [2.111, 3.704, 10.993], [7.086, 6.42, 11.001], [9.973, 4.476, 5.688], [5.512, 6.027, 10.939], [4.689, 6.922, 12.064], [5.882, 6.712, 7.232], [0.849, 6.593, 11.639], [8.508, 8.556, 11.472], [7.145, 10.16, 9.989], [1.796, 0.036, 7.535], [5.55, 1.588, 6.115], [4.544, 6.226, 7.99], [1.332, 7.757, 10.602], [3.195, 3.532, 8.082], [9.094, 6.917, 9.404], [1.21, 1.456, 14.981], [0.282, 0.509, 16.065], [4.654, 6.96, 15.965], [1.057, 1.199, 8.43], [6.973, 10.341, 8.441], [4.412, 6.795, 5.105], [4.245, 4.676, 7.608], [9.366, 8.758, 5.253], [4.045, 2.17, 8.19], [2.804, 1.484, 15.296], [7.913, 9.271, 5.834], [8.308, 4.665, 6.01], [7.144, 5.593, 5.206], [2.264, 9.379, 8.581], [2.962, 3.014, 12.154], [2.872, 6.86, 5.826], [5.365, 10.351, 8.083], [4.818, 6.486, 9.548], [7.734, 9.245, 7.482], [3.538, 9.066, 11.074], [6.051, 6.814, 5.62], [0.9, 2.681, 10.681], [7.751, 3.126, 5.984], [7.41, 9.757, 11.525], [4.146, 8.751, 13.807], [0.932, 5.868, 18.358], [1.189, 7.129, 13.177], [1.903, 3.441, 7.07], [9.757, 6.316, 11.72], [0.908, 4.65, 6.547], [1.607, 5.195, 11.459], [4.564, 8.549, 12.214], [0.64, 10.018, 6.564], [0.274, 8.526, 6.073], [4.538, 0.976, 7.233], [0.592, 1.218, 10.018], [1.712, 7.989, 5.435], [7.777, 0.375, 12.591], [8.778, 4.167, 19.857], [2.143, 5.756, 22.074], [10.004, 9.182, 19.728], [10.116, 2.261, 21.867], [7.375, 3.998, 13.078], [2.144, 9.257, 22.076], [4.474, 2.176, 19.755], [2.04, 4.078, 18.534], [6.538, 5.248, 15.172], [9.901, 5.842, 19.693], [0.322, 2.898, 18.009], [3.61, 9.255, 23.474], [6.274, 0.512, 22.372], [7.39, 2.264, 22.075], [4.862, 5.762, 21.89], [6.274, 7.51, 22.372], [5.765, 2.268, 18.072], [4.905, 0.509, 23.847], [4.063, 5.215, 14.226], [7.72, 4.012, 23.891], [9.935, 2.426, 19.76], [5.944, 3.95, 20.225], [0.825, 4.007, 20.219], [7.387, 9.262, 22.077], [8.692, 6.164, 18.024], [3.61, 2.255, 23.474], [8.867, 2.261, 23.455], [10.159, 7.511, 23.821], [7.718, 0.514, 23.89], [10.115, 5.76, 21.867], [3.609, 5.756, 23.472], [4.862, 9.261, 21.891], [8.75, 7.505, 20.123], [9.489, 2.235, 16.484], [2.462, 7.505, 23.89], [6.158, 5.824, 18.315], [2.462, 4.006, 23.89], [4.905, 7.507, 23.847], [1.03, 0.506, 22.355], [8.299, 9.546, 18.649], [9.5, 9.432, 16.481], [1.03, 4.006, 22.352], [3.466, 0.452, 19.926], [2.461, 0.505, 23.895], [4.752, 5.67, 19.791], [8.867, 5.76, 23.454], [4.334, 2.13, 16.359], [3.447, 3.981, 19.996], [10.16, 4.007, 23.823], [5.425, 0.345, 16.407], [10.157, 0.51, 23.822], [4.905, 4.009, 23.848], [3.284, 5.86, 18.316], [4.863, 2.262, 21.891], [6.032, 0.481, 20.072], [0.16, 8.738, 17.906], [4.432, 9.266, 19.799], [8.089, 3.783, 16.451], [2.144, 2.254, 22.076], [7.286, 7.585, 18.683], [1.029, 7.507, 22.352], [8.866, 9.26, 23.455], [6.864, 0.474, 18.074], [7.389, 5.761, 22.075], [1.55, 6.981, 15.644], [5.608, 2.671, 14.562], [7.72, 7.51, 23.889], [6.274, 4.011, 22.373], [10.115, 9.26, 21.867], [3.167, 2.407, 18.012], [3.407, 7.4, 20.214], [0.226, 0.542, 20.105], [8.575, 2.247, 14.485], [5.745, 9.058, 18.19], [8.386, 1.916, 18.551], [2.91, 8.64, 18.178], [0.828, 0.95, 13.509], [9.952, 8.448, 14.85], [3.093, 7.068, 14.358], [0.861, 7.577, 20.184], [4.668, 3.679, 12.903], [9.584, 1.224, 12.579], [2.251, 7.271, 18.846], [4.48, 4.182, 16.541], [7.27, 3.384, 14.537], [8.21, 0.508, 16.472], [9.762, 5.847, 14.682], [7.209, 3.932, 18.473], [8.284, 6.034, 16.008], [5.952, 7.509, 20.259], [7.551, 8.071, 16.446], [5.346, 4.478, 11.207], [5.539, 8.836, 15.952], [0.523, 2.876, 15.364]]}, "structure_after_r2SCAN": {"cell_angstrom": [10.5, 10.5, 29.0], "elements": "O Si Si Si O O O Si O O O O O O O Si O O Si Si O O Si O O Si O O Si O Si O Si O Si O O O Si O O O O O Si Si O O O Si O O O O Si O O Si O O O O O Si O Si O Si Si Si O O O O Hf O O O Hf Hf O Hf O Hf Hf O O Hf O O O O Hf O O O O Hf Hf O O O Hf O O Hf O O O O Hf O Hf Hf O O Hf Hf Hf O O O O O O O O O Hf O O Hf Hf Hf Hf O O O O Hf O O O O O O O O O O In O In In V O V O O In In O O O In O", "tags": "0001010110010101001110110111000101111000000100001001010101111010110001011212121111122222121211121222222211212221121212112122121111212212112221111111111111111111111111", "positions_angstrom": [[7.743, 0.365, 5.439], [9.655, 6.299, 8.058], [7.18, 1.645, 6.314], [8.539, 7.036, 10.908], [1.966, 5.513, 5.641], [2.794, 3.946, 9.57], [10.245, 7.582, 7.273], [2.13, 9.163, 10.214], [1.427, 10.52, 10.72], [6.762, 8.245, 5.244], [7.498, 1.3, 7.892], [9.548, 0.961, 10.453], [8.402, 5.485, 7.407], [5.99, 9.156, 12.049], [0.429, 5.288, 7.979], [5.009, 5.294, 15.499], [3.124, 0.401, 6.665], [3.268, 7.054, 7.403], [0.331, 7.005, 14.592], [2.027, 3.698, 10.953], [7.064, 6.418, 11.022], [9.973, 4.476, 5.688], [5.493, 6.016, 10.941], [4.656, 6.905, 12.071], [5.882, 6.712, 7.232], [0.826, 6.599, 11.603], [8.499, 8.548, 11.456], [7.117, 10.15, 9.988], [1.796, 0.036, 7.535], [5.55, 1.588, 6.115], [4.544, 6.226, 7.99], [1.295, 7.782, 10.585], [3.195, 3.532, 8.082], [9.091, 6.895, 9.412], [1.219, 1.394, 14.87], [0.274, 0.431, 15.927], [4.68, 6.86, 15.878], [1.057, 1.199, 8.43], [6.973, 10.341, 8.441], [4.412, 6.795, 5.105], [4.245, 4.676, 7.608], [9.366, 8.758, 5.253], [4.045, 2.17, 8.19], [2.819, 1.418, 15.166], [7.913, 9.271, 5.834], [8.308, 4.665, 6.01], [7.144, 5.593, 5.206], [2.264, 9.379, 8.581], [2.843, 2.984, 12.127], [2.872, 6.86, 5.826], [5.365, 10.351, 8.083], [4.807, 6.487, 9.552], [7.734, 9.245, 7.482], [3.503, 9.063, 11.105], [6.051, 6.814, 5.62], [0.798, 2.7, 10.636], [7.751, 3.126, 5.984], [7.395, 9.736, 11.51], [4.17, 8.718, 13.821], [0.892, 5.754, 18.251], [1.228, 7.085, 13.138], [1.903, 3.441, 7.07], [9.737, 6.327, 11.739], [0.908, 4.65, 6.547], [1.561, 5.2, 11.388], [4.554, 8.538, 12.212], [0.64, 10.018, 6.564], [0.274, 8.526, 6.073], [4.538, 0.976, 7.233], [0.559, 1.212, 9.993], [1.712, 7.989, 5.435], [7.763, 0.357, 12.568], [8.72, 4.068, 19.721], [2.051, 5.643, 21.952], [9.944, 9.078, 19.609], [10.024, 2.148, 21.746], [7.467, 3.945, 12.943], [2.052, 9.143, 21.955], [4.413, 2.059, 19.63], [1.984, 3.959, 18.424], [6.558, 5.192, 14.994], [9.837, 5.732, 19.568], [0.283, 2.778, 17.911], [3.518, 9.142, 23.353], [6.182, 0.399, 22.251], [7.297, 2.15, 21.953], [4.77, 5.648, 21.769], [6.182, 7.397, 22.251], [5.736, 2.159, 17.978], [4.813, 0.396, 23.725], [4.034, 5.109, 14.173], [7.628, 3.899, 23.77], [9.878, 2.312, 19.645], [5.878, 3.843, 20.109], [0.758, 3.889, 20.107], [7.295, 9.148, 21.956], [8.658, 6.087, 17.9], [3.518, 2.142, 23.353], [8.774, 2.147, 23.334], [10.067, 7.397, 23.7], [7.626, 0.4, 23.768], [10.023, 5.646, 21.746], [3.517, 5.642, 23.351], [4.769, 9.148, 21.77], [8.689, 7.395, 20.009], [9.479, 2.16, 16.356], [2.37, 7.392, 23.769], [6.126, 5.725, 18.22], [2.37, 3.892, 23.769], [4.813, 7.394, 23.726], [0.938, 0.392, 22.234], [8.232, 9.46, 18.581], [9.488, 9.364, 16.344], [0.938, 3.892, 22.231], [3.397, 0.342, 19.791], [2.369, 0.392, 23.774], [4.694, 5.554, 19.67], [8.774, 5.646, 23.333], [4.351, 2.049, 16.23], [3.381, 3.869, 19.885], [10.068, 3.894, 23.702], [5.424, 0.275, 16.285], [10.065, 0.397, 23.701], [4.813, 3.896, 23.727], [3.252, 5.753, 18.18], [4.77, 2.149, 21.77], [5.944, 0.358, 19.954], [0.101, 8.663, 17.786], [4.379, 9.166, 19.666], [8.073, 3.703, 16.329], [2.052, 2.141, 21.955], [7.238, 7.496, 18.566], [0.937, 7.393, 22.231], [8.774, 9.146, 23.333], [6.83, 0.373, 17.95], [7.297, 5.648, 21.954], [1.59, 6.975, 15.601], [5.64, 2.604, 14.405], [7.628, 7.397, 23.768], [6.182, 3.898, 22.252], [10.023, 9.147, 21.746], [3.152, 2.328, 17.867], [3.334, 7.278, 20.111], [0.177, 0.429, 20.004], [8.614, 2.196, 14.369], [5.684, 8.958, 18.048], [8.33, 1.811, 18.458], [2.857, 8.528, 18.072], [0.824, 0.91, 13.398], [9.937, 8.35, 14.74], [3.121, 6.98, 14.28], [0.804, 7.47, 20.053], [4.588, 3.58, 12.823], [9.56, 1.233, 12.509], [2.214, 7.15, 18.737], [4.6, 4.078, 16.453], [7.295, 3.34, 14.392], [8.198, 0.434, 16.366], [9.848, 5.742, 14.66], [7.152, 3.831, 18.342], [8.282, 5.973, 15.881], [5.877, 7.417, 20.129], [7.534, 8.001, 16.329], [5.331, 4.466, 11.206], [5.531, 8.759, 15.8], [0.551, 2.81, 15.296]]}, "run_times": ["melt and quench of 2 cells with the learned potential PET-MAD, 64 runs (166 atoms): 2,128 to 5,548 s each on 4 vCPUs (AMD EPYC, Intel Xeon).", "r²SCAN relaxation, 127 runs (166 atoms): 118 to 1,987 s each on 16 vCPUs (AMD EPYC, Intel Xeon).", "HSE06 single point, 4 runs (166 atoms): 522 to 996 s each on 16 vCPUs (AMD EPYC, Intel Xeon)."]}